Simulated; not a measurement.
{"formula": "Pd8Zn2P", "space_group": "P4/mmm", "property": "relaxed structure and formation energy", "method": {"name": "r²SCAN", "program": "dft", "known_error": "On alloys and other crystals with few anions or none in our tests, it missed measured formation enthalpies by 0.05 eV per atom and volumes by 1.5% on average. Its competing phases and elements may have used any of our builds. Put on one zero, their energies agreed within 0.13 meV per atom in nine of ten, but about one magnetic run in fifty ended in another state."}, "notes": ["A learned potential took the relaxation's first steps, and DFT finished it. No distortion of lower symmetry was looked for, except any that an order of spins or orbitals brings, so the crystal may be unstable against one.", "The hull is built from a list of measured and predicted phases of these elements, in the same method. Most of those were relaxed by a learned potential and then loosely by DFT, which in a few left the potential's cell as it was.", "In our tests the cohesive energies of 22 transition metals missed by 0.4 eV per atom on average, and a compound carries its elements' errors in proportion.", "The states at the Fermi level are averaged over about 0.1 eV.", "A label such as Pd1 counts that element's sites, in the structure's order.", "The formation energy is relative to fcc Pd (ferromagnetic in r²SCAN, unlike the real metal; the moments lower that metal by about 10 meV per Pd atom), hcp Zn and black P (measured enthalpies usually start from red P or else from white P, which lies higher).", "Our list of phases has no other structure of this formula, so none was compared."], "structure": {"cell": {"a": 3.884, "c": 10.692}, "sites": [["Pd", "2e", 0, 0.5, 0.5], ["Pd", "2g", 0, 0, 0.3173], ["Pd", "4i", 0, 0.5, 0.1317], ["Zn", "2h", 0.5, 0.5, 0.3182], ["P", "1a", 0, 0, 0]], "relaxed_in": "r²SCAN", "before_relaxation": {"source": "a calculated one, made by putting other elements into a structure from the Materials Project or the Crystallography Open Database and relaxing it with the learned potential PET-OMat", "space_group": "P4/mmm", "cell": {"a": 3.925, "c": 10.741}, "sites": [["Pd", "2e", 0, 0.5, 0.5], ["Pd", "2g", 0, 0, 0.3177], ["Pd", "4i", 0, 0.5, 0.1317], ["Zn", "2h", 0.5, 0.5, 0.3184], ["P", "1a", 0, 0, 0]]}}, "values": {"formation_energy_eV_per_atom": -0.435, "energy_above_hull_meV_per_atom": 26, "cohesive_energy_eV_per_atom": 3.99, "band_gap_eV": 0.0, "states_at_fermi_level_per_eV_per_atom": 0.57, "unenhanced_sommerfeld_coefficient_mJ_per_K2_per_mol_of_atoms": 1.35, "density_g_per_cm3": 10.43, "volume_Å3_per_atom": 14.66, "magnetic_order": "none", "dimensions_of_bonding": 3, "is_polar": false, "nearest_neighbours_Å": {"Pd–P": 2.4, "Pd–Pd": 2.75, "Pd–Zn": 2.75}, "neighbours": {"Pd1": "8 Pd at 2.75 Å and 4 Zn at 2.75 Å [cuboctahedron]", "Pd2": "4 Zn at 2.75 Å and 8 Pd (4 at 2.75 and 4 at 2.78 Å) [cuboctahedron]", "Pd3": "2 P at 2.40 Å (108° apart), 7 Pd (4 at 2.75, 2 at 2.78 and 1 at 2.82 Å) and 2 Zn at 2.78 Å", "Zn": "12 Pd (8 at 2.75 and 4 at 2.78 Å) [cuboctahedron]", "P": "8 Pd at 2.40 Å [PPd₈ cube]"}, "shortest_distances_of_other_pairs_Å": {"Zn–Zn": 3.88}, "lowest_mixture_of_other_formulas": [{"formula": "Pd5ZnP", "space_group": "P4/mmm", "share_of_atoms": 0.424, "formation_energy_eV_per_atom": -0.509, "structure_is_from": "the Materials Project"}, {"formula": "Pd2Zn", "space_group": "Pnma", "share_of_atoms": 0.364, "formation_energy_eV_per_atom": -0.48, "structure_is_from": "the Materials Project"}, {"formula": "Pd6P", "space_group": "P2_1/c", "share_of_atoms": 0.212, "formation_energy_eV_per_atom": -0.331, "structure_is_from": "the Materials Project"}], "energy_above_that_mixture_meV_per_atom": 26}, "notes_on_the_results": {"notes": ["No lower state came from starting with parallel or opposed spins."]}, "run_times": {"relaxation_and_ground_state": ["r²SCAN single point, 10 runs (11 atoms): from 8 s (196 k-points, light settings) to 27 s (196 k-points, spin-polarised, light settings) on 4 vCPUs (AMD EPYC), summing to 2.5 min.", "r²SCAN single point, 2 runs (22 atoms, spin-polarised, light settings): 13 s (98 k-points) and 19 s (100 k-points) on 16 vCPUs (AMD EPYC).", "r²SCAN relaxation (11 atoms, 256 k-points, 6 steps): 9 s on 16 vCPUs (AMD EPYC).", "r²SCAN single point with band energies (11 atoms, 294 k-points, bands at 149 k-points): 11 s on 16 vCPUs (AMD EPYC).", "Together these used 24 vCPU-minutes."]}}